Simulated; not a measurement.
{"formula": "ZnIn2", "space_group": "Fm-3m", "property": "orbital make-up of the electronic states", "method": {"name": "r²SCAN, with Löwdin's projections of the states", "program": "our DFT code", "known_error": "In our tests on 61 crystals, our DFT code and VASP agreed within 0.05 eV on a centre and 1 point on a share nine times in ten, but another choice of orbitals often changes a share by 10 to 60% of itself, and typically moves a centre by 0.1 eV, or by 0.3 for an early metal's d and 0.7 for a metal's p."}, "notes": ["Our DFT code projects the states on free atoms' orbitals, made orthogonal by Löwdin's method, and our own script averages over energy, so counts and shares are approximate.", "A shell's centre is the mean energy of the middle 80% of its filled states, over all its element's atoms, and its marks are the means around their 10% and 90% points. Its count includes its share of the bonds, so a formally empty shell has one too.", "In our tests against measurement (in arXiv:1505.05245 and arXiv:2007.11150), r²SCAN put the d states of Zn and Cd 1.6 to 3.2 eV too high.", "Energies are from the Fermi level, and states are counted down to −17 eV. A shell may have gaps between its marks, so its centre is a mean and needn't be a level. Weight in a distant band can pull a mark far out, and the centre too.", "Densities of states are of both spins, and are converged to about 5%, except beside narrow peaks and in dips. Those at the Fermi level are averaged over about 0.1 eV, so beside a steep edge they take in its tail.", "The rest of the states lies in shells that aren't named, such as most elements' outer s, or in no orbital, as between the atoms. Most metals' empty p shells aren't projected on, so their neighbours' counts and shares take in part of that weight.", "These states are calculated without spin–orbit coupling, which would split In 5p."], "caution": "The crystal's structure or ground state is in some doubt; see the notes after the results.", "structure": {"cell": {"a": 6.542}, "sites": [["Zn", "4a", 0, 0, 0], ["In", "8c", 0.25, 0.25, 0.25]], "relaxed_in": "r²SCAN", "starting_structure": "a calculated one from the Alexandria database"}, "values": {"filled_shells": {"Zn 3d": {"electrons_per_atom": 9.9, "centre_eV": -7.87, "lower_mark_eV": -8.0, "upper_mark_eV": -7.7}, "In 5s": {"electrons_per_atom": 1.3, "centre_eV": -5.29, "lower_mark_eV": -8.8, "upper_mark_eV": -1.4}, "In 5p": {"electrons_per_atom": 2.2, "centre_eV": -3.4, "lower_mark_eV": -7.8, "upper_mark_eV": -0.6}}, "states_at_the_fermi_level_per_eV_per_atom": 0.35, "mean_states_per_eV_per_atom_in_ranges_from_the_fermi_level": {"−1.5 to 0 eV": 0.35, "−0.3 to 0 eV": 0.36, "0 to 0.3 eV": 0.34, "0 to 1.5 eV": 0.37}, "shares_at_the_fermi_level_percent": {"In 5p": 67, "In 5s": 20, "Zn 3d": 1, "the rest": 12}, "states_at_the_fermi_level_per_eV_per_atom_of_its_element": {"Zn 3d": 0.011, "In 5s": 0.1, "In 5p": 0.35}}, "ground_state": {"method": "r²SCAN", "program": "our DFT code", "energy_above_hull_meV_per_atom": 0, "magnetic_order": "none"}, "notes_on_the_results": {"notes": ["Within 1.5 eV of the Fermi level the density of states, per eV and atom and averaged over about 0.1 eV, is highest (0.45) at +1.20 eV. Within 1.5 eV of the Fermi level it is lowest (0.31) at +0.40 eV.", "The remaining notes are on the crystal's structure and ground state.", "Learned potentials relaxed some other structures of this formula and put them higher, and DFT didn't calculate them, so one may still be lower."]}, "run_times": {"this_property": ["Our DFT code, r²SCAN single point with density of states (3 atoms, 10×10×10 k-mesh, 17×17×17 k-mesh for the density of states): 7 s on 4 vCPUs (AMD EPYC)."]}}